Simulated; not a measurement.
{"formula": "Pt2CuZn4", "space_group": "P2_1/c", "property": "Bader charges", "method": {"name": "r²SCAN, with Bader's analysis of the density", "program": "our DFT code", "known_error": "In our tests on over 100 crystals, our DFT code's and VASP's mean charges of an element differed by 0.01 e in the median, and by about 0.3 e at most, in perchlorates, where our DFT code's match a calculation with all the electrons."}, "notes": ["A Bader charge is not an oxidation state: in a salt it's usually smaller, and in an alloy it also counts how the atoms share the space.", "Our own script averages the atoms' charges, and gives any maximum of the density on a bond between two like atoms of a non-metal or metalloid to those atoms.", "Electrons between the atoms, as in an electride, count as an atom's unless the density has a maximum there.", "The values leave out spin–orbit coupling."], "structure": {"cell": {"a": 4.8, "b": 6.77, "c": 6.585, "beta": 93.43}, "sites": [["Pt", "4e", 0.338, 0.0158, 0.3119], ["Cu", "2a", 0, 0, 0], ["Zn", "4e", 0.1355, 0.142, 0.6576], ["Zn", "4e", 0.4349, 0.6901, 0.4978]], "relaxed_in": "r²SCAN", "starting_structure": "a calculated one from the Alexandria database"}, "values": {"mean_charges_e": {"Pt": -0.98, "Cu": -0.03, "Zn": 0.5}, "mean_basin_volumes_Å3": {"Pt": 21.2, "Cu": 13.8, "Zn": 12.7}}, "ground_state": {"method": "r²SCAN", "program": "our DFT code", "energy_above_hull_meV_per_atom": 104, "magnetic_order": "none"}, "run_times": {"this_property": ["Our DFT code, r²SCAN single point with Bader charges (14 atoms, 400 k-points): 26 s on 16 vCPUs (Intel Xeon)."]}}